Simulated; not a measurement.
{"formula": "Y2Au2In", "space_group": "P4/mbm", "property": "Bader charges", "method": {"name": "r²SCAN, with Bader's analysis of the density", "program": "our DFT code", "known_error": "In our tests on over 100 crystals, our DFT code's and VASP's mean charges of an element differed by 0.01 e in the median, and by about 0.3 e at most, in perchlorates, where our DFT code's match a calculation with all the electrons."}, "notes": ["A Bader charge is not an oxidation state: in a salt it's usually smaller, and in an alloy it also counts how the atoms share the space.", "Our own script averages the atoms' charges, and gives any maximum of the density on a bond between two like atoms of a non-metal or metalloid to those atoms.", "Electrons between the atoms, as in an electride, count as an atom's unless the density has a maximum there.", "The values leave out spin–orbit coupling."], "values": {"mean_charges_e": {"Y": 1.76, "Au": -1.58, "In": -0.36}, "mean_basin_volumes_Å3": {"Y": 15.6, "Au": 28.6, "In": 28.6}}, "structure": {"cell": {"a": 7.919, "c": 3.731}, "sites": [["Y", "4g", 0.1697, 0.6697, 0], ["Au", "4h", 0.3717, 0.8717, 0.5], ["In", "2b", 0, 0, 0.5]], "relaxed_in": "r²SCAN", "starting_structure": "a calculated one from the Materials Project"}, "ground_state": {"method": "r²SCAN", "program": "our DFT code", "energy_above_hull_meV_per_atom": 0, "magnetic_order": "none"}, "run_times": {"this_property": ["Our DFT code, r²SCAN single point with Bader charges (10 atoms, 400 k-points): 17 s on 4 vCPUs (AMD EPYC)."]}}